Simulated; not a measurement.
{"step": "NH2* → NH* + H*", "face": "Ir(100)", "about": "Part of a network of reactions for the thermal atomic layer deposition of Ir on itself. The slab was cut from the crystal at rev-vdW-DF2's lattice (a = 3.859 Å), and is 7.7 Å thick, with its lowest 60% of atoms held. In rev-vdW-DF2 its surface energy is 22% above that of the lowest face that was tried, (111). In rev-vdW-DF2's tests of this slab with Cl, CO and an adatom, a finer k-mesh than the energies' moved an energy of adsorption by up to 0.009 eV (0.5%), a wider cell (where the site was the same) by 0.02 eV (0.9%), and more held layers by 0.06 eV (3.3%), where the percentages are of those energies' mean size. This face is as it was cut. A real clean Ir(100) takes on a denser, nearly hexagonal top layer, which many adsorbates undo, and which wasn't calculated.", "method": "Plane-wave PAW DFT in our DFT code. rev-vdW-DF2 made the structures and vibrations, from starts that learned potentials proposed, and r²SCAN+rVV10, optB88-vdW and RPBE are single points on those structures. optB88-vdW is close kin to rev-vdW-DF2, so their agreement shows little, and RPBE has no dispersion, so it binds large fragments too weakly. A star marks what is adsorbed. Each fragment is alone in its cell on a clean face, where a film that grows is crowded and rough. Energies are electronic, with no zero-point energy unless they say so. The slab is Ir80, with its lowest 48 atoms held, in a cell of 1.19 nm² by 22.5 Å, with a dipole correction. Its k-mesh is 2×2 shifted for structures and 3×3 shifted for energies, which are extrapolated from a Gaussian smearing of 0.2 eV. Each energy had a search for lower electronic states. rev-vdW-DF2's also tested for a magnet, and the other methods have spin only where it found one. Wavenumbers are with the slab held still, so by the reduced mass the stretch of a bond to one of its atoms is too low, by up to about half where that atom is much the lighter. Reactants and products are each at their lowest found, and apart, from runs that aren't among those timed here. Atoms count as bonded within 1.22 times the sum of their covalent radii plus 0.1 Å, and hollows of different stacking aren't told apart.", "search": "The learned potential PET-MAD began 18 scans and 40 guesses with the bonds half made, and refined the lowest, which it also tried at 24 other places. Another learned potential climbed from 32 copies of the lowest tops. DFT tried 1 of the lowest paths, and a lower one may exist. Moves between sites and conformers are taken to be faster than the step. One calculator jumped between all these structures, which is the likely cause of any warning on its trajectory's energy.", "known_errors": ["Against 15 barriers of small molecules on Ru, Rh, Ir and NiAl, derived from measurements (three are those of functionals that match molecular beams, one of them RPBE), the mean absolute error was 0.41 eV (46% of the mean size) in rev-vdW-DF2, 0.50 (55%) in r²SCAN+rVV10, 0.35 (39%) in optB88-vdW and 0.16 (18%) in RPBE. On average rev-vdW-DF2 put the 7 from the gas 0.56 eV (77%) too low, the 5 splittings on the surface 0.29 eV (31%) too low and the 3 recombinations 0.28 eV (22%) too high. In rev-vdW-DF2, 29 differences between them of over 0.2 eV (0.87 on average) were 58% off, and 86% had the right sign. So rev-vdW-DF2 missed our pass mark (0.2 eV and 25%, with differences under 50% off and 85% right in sign). RPBE met it. Trends between faces are barely tested. No measured case had a halogen, a precursor or a large ligand, or was on Mo or a silicide.", "A random 162 steps were searched again on PET-MAD alone, about three times as hard and from another seed. In rev-vdW-DF2 its top was over 0.1 eV lower (about 14% of a typical barrier) in 24, and that much higher in 11. Only 10 of the lower ones were converged saddles that lead to the products, and those were at most 0.5 eV lower.", "As a test of the program alone, VASP made r²SCAN+rVV10 single points on the same structures for 1099 steps of smaller fragments without spin. Its barriers differed from our DFT code's by a mean 0.004 eV (0.6% of their mean size), and by at most 0.03."], "outcome": "The top is a saddle that was converged on DFT's forces, with a negative curvature along its mode. DFT relaxations from its two sides gave the structures before and after it. Those could stop at 0.05 eV/Å, so either may be a shelf and no true minimum.", "top_above_the_reactants_eV": {"rev-vdW-DF2": 1.25, "r²SCAN+rVV10": 1.32, "optB88-vdW": 1.3, "RPBE": 1.34, "range": "0.09 eV, 7% of their mean size (0.07 eV without RPBE)"}, "reaction_energy_eV": {"rev-vdW-DF2": 0.17, "r²SCAN+rVV10": 0.1, "optB88-vdW": 0.24, "RPBE": 0.3, "range": "0.20 eV, 99% of their mean size (0.14 eV without RPBE)", "signs": "agree"}, "rates": {"about": "By transition-state theory, at kT/h over the highest in free energy of the top and the two sides, with no tunnelling, diffusion or count of equivalent paths. Where two fragments meet, a constant is per site, and is to be multiplied by both coverages. The adsorbate's atoms vibrate harmonically on a rigid slab, with imaginary modes and those under 50 cm⁻¹ raised to that, which understates the entropy of what is loosely bound.", "°C": [200, 300, 400], "forward": {"rev-vdW-DF2_zero_point_change_to_the_top_eV": -0.26, "rev-vdW-DF2_prefactor_over_the_top_at_300_°C_per_s": "1.1e+13", "log10_rate_constant_per_s": {"rev-vdW-DF2": [2.4, 4.4, 5.7], "r²SCAN+rVV10": [1.7, 3.7, 5.2], "optB88-vdW": [1.8, 3.9, 5.3], "RPBE": [1.5, 3.6, 5.1], "range": [0.9, 0.8, 0.6], "range_without_RPBE": [0.7, 0.7, 0.5]}}, "backward": {"rev-vdW-DF2_zero_point_change_to_the_top_eV": -0.08, "rev-vdW-DF2_prefactor_over_the_top_at_300_°C_per_s": "8.6e+12", "log10_rate_constant_per_s": {"rev-vdW-DF2": [2.2, 4.1, 5.5], "r²SCAN+rVV10": [0.7, 2.9, 4.4], "optB88-vdW": [2.3, 4.2, 5.6], "RPBE": [2.6, 4.5, 5.8], "range": [1.9, 1.6, 1.4], "range_without_RPBE": [1.6, 1.3, 1.2]}}}, "in_rev-vdW-DF2": {"apart": {"NH2*": "N to 2 Ir", "H*": "H to 2 Ir", "NH*": "N to 4 Ir"}, "along_the_path": {"before": {"eV_against_the_top_on_the_structures_mesh": -1.27, "parting_N1–H3_Å": 1.02, "bonded": "N to 2 Ir"}, "top": {"eV_against_the_top_on_the_structures_mesh": 0.0, "parting_N1–H3_Å": 1.49, "bonded": "N to 2 Ir; H to 2 Ir"}, "after": {"eV_against_the_top_on_the_structures_mesh": -0.87, "parting_N1–H3_Å": 2.93, "bonded": "N to 2 Ir; H to 2 Ir"}}, "at_the_top": {"bonds_to_the_slab_Å": {"N1–Ir(s)": [1.99, 1.99], "H3–Ir(s)": [1.97, 1.97]}, "own_bonds_Å": {"N1–H2": 1.03}, "bader_charge_e": -0.42, "bader_charges_e": {"N1": -0.91, "H2": 0.41, "H3": 0.08}, "work_function_eV": {"clean": 5.81, "with_it": 5.44}, "d_band_centre_of_the_bonded_atoms_when_clean_eV": -2.02, "largest_move_of_a_slab_atom_Å": 0.12, "wavenumbers_cm-1": "1363i 255 421 488 548 599 815 1010 3353", "structure_Å": "N1 0.00 0.00 1.39; H2 0.00 -0.15 2.41; H3 0.00 1.47 1.15; Ir(s) -1.42 -0.48 0.10; Ir(s) 1.42 -0.48 0.10; Ir(s) -1.38 2.31 0.02; Ir(s) 1.38 2.31 0.02"}}, "run_times": ["a search for a fragment's poses with the learned potential PET-MAD (83 atoms): 118 s on 16 vCPUs (AMD EPYC).", "a search for a step's saddles with the learned potential PET-MAD (83 atoms): 1,063 s on 16 vCPUs (AMD EPYC).", "rev-vdW-DF2 search for a saddle and its ends in our DFT code, with the learned potential PET-MAD choosing the steps (83 atoms): 466 s on 16 vCPUs (AMD EPYC).", "rev-vdW-DF2 relaxation of a slab in our DFT code (80 atoms): 58 s on 16 vCPUs (Intel Xeon).", "rev-vdW-DF2 single point on a slab in our DFT code, with a search for lower electronic states, 3 runs (80 to 83 atoms): 42 to 466 s each on 16 vCPUs (AMD EPYC, Intel Xeon).", "r²SCAN+rVV10 single point on a slab in our DFT code, with a search for lower electronic states, 2 runs (80 to 83 atoms): 184 to 203 s each on 16 vCPUs (AMD EPYC).", "optB88-vdW single point on a slab in our DFT code, with a search for lower electronic states, 2 runs (80 to 83 atoms): 71 to 99 s each on 16 vCPUs (Intel Xeon).", "RPBE single point on a slab in our DFT code, with a search for lower electronic states, 2 runs (80 to 83 atoms): 84 to 89 s each on 16 vCPUs (Intel Xeon).", "searches for saddles and their ends with a learned potential, and not DFT (83 atoms): 8 s on one shared H100.", "rev-vdW-DF2 force constants of an adsorbate by finite differences in our DFT code (83 atoms): 1,322 s on 16 vCPUs (Intel Xeon)."]}